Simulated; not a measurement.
{"formula": "Cs2WBr4F2", "space_group": "I4/mmm", "property": "spin–orbit splittings at the band edges", "method": {"name": "r²SCAN with spin–orbit coupling", "program": "dft", "known_error": "In our tests on 11 semiconductors with no atom heavier than tellurium, r²SCAN's split-off energies were typically 5% under the measured ones (in Carrier and Wei, arXiv:cond-mat/0403409), while its gaps are usually too narrow, and its spin splittings have had only one test against measurement (Sakano et al., arXiv:1205.3005)."}, "notes": ["The bands, and so the gap, were made self-consistent with spin–orbit coupling, with no atom moved.", "The crystal has an inversion, which with time reversal keeps every level twofold, so no band's spins are split.", "Coordinates of k are in the reciprocal axes of the conventional cell.", "The remaining notes are on the crystal's structure and ground state.", "In our tests on five chlorides and bromides, the gap in r²SCAN with a U was up to 1.5 eV too narrow. We have tested no fluoride, whose gap may be several eV too narrow."], "structure": {"cell": {"a": 7.732, "c": 9.679}, "sites": [["Cs", "4d", 0, 0.5, 0.25], ["W", "2a", 0, 0, 0], ["Br", "8h", 0.2377, 0.2377, 0], ["F", "4e", 0, 0, 0.192]], "relaxed_in": "r²SCAN+U+rVV10 (U = 3 eV on W)", "starting_structure": "a calculated one, made by putting other elements into a structure from the Materials Project or the Crystallography Open Database and relaxing it with the learned potential PET-OMat"}, "values": {"r²SCAN_gap_without_the_coupling_eV": 0.58, "r²SCAN_gap_with_the_coupling_eV": 0.55, "valence_top_at": "near k = (0.5, 0.5, 0.08)", "conduction_bottom_at": "Γ", "valence_spin_splitting_meV": 0, "valence_spin_splitting_coefficient_α_eV_Å": 0, "conduction_spin_splitting_meV": 0, "conduction_spin_splitting_coefficient_α_eV_Å": 0}, "ground_state": {"method": "r²SCAN+U+rVV10", "program": "dft", "energy_above_hull_meV_per_atom": 67, "magnetic_order": "none"}, "notes_on_the_results": {"notes": ["Without the coupling, neither edge is a threefold level that lies clear of the other bands, so no split-off energy is given."]}, "run_times": {"this_property": ["r²SCAN single point, 2 runs (9 atoms): 6 s (45 k-points) and 8 s (5×5×5 k-mesh) on 4 vCPUs (Intel Xeon).", "r²SCAN single point with band energies, 2 runs (9 atoms, 72 k-points): 10 s (bands at 14 k-points) and 21 s (bands at 57 k-points) on 4 vCPUs (Intel Xeon).", "r²SCAN+SOC single point with band energies (9 atoms, 75 k-points, with a search for the band edges over many further k-points): 17 s on 16 vCPUs (Intel Xeon).", "Together these used 7.5 vCPU-minutes."]}}